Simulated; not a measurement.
{"formula": "Al2O3", "space_group": "R-3c", "property": "core-level binding energy in X-ray photoemission", "of": {"line": "O 1s"}, "method": {"name": "HSE06 without the valence electrons' spin–orbit coupling, with a core electron taken out of one atom in a supercell of 80 atoms, and the valence electrons relaxed (ΔSCF)", "program": "dft", "known_error": "In our tests without moments, this calculation in HSE06 missed 25 measured lines of B to Ti by 0.45 eV on average, mostly on the low side."}, "notes": ["The hole leaves the supercell charged. The DFT code adds 0.77 eV for its periodic images, with the electrons' permittivity of 3.0 to 3.1 that it gives in r²SCAN.", "Counted from the valence band's top, an energy tells as much of that top as of the atom's charge, and a spectrum that is counted from the Fermi level would lie higher.", "The energies are the calculation's own, with no measured line to set their scale. In the supercell, the DFT code's search for a lower state of the electrons was off. Satellites, vibrations and surfaces are left out.", "The remaining notes are on the crystal's structure and ground state.", "The gap in r²SCAN is typically 20 to 30% too narrow, by our tests."], "values": {"binding_energy_from_the_valence_band_top_eV": 527.19, "counted_from": "the valence band's top"}, "structure": {"cell": {"a": 4.759, "c": 12.995}, "sites": [["Al", "12c", 0, 0, 0.1481], ["O", "18e", 0.3064, 0, 0.25]], "relaxed_in": "r²SCAN", "starting_structure": "a measured one from the Crystallography Open Database"}, "ground_state": {"method": "r²SCAN", "program": "dft", "energy_above_hull_meV_per_atom": 0, "magnetic_order": "none"}, "notes_on_the_results": {"notes": ["The same calculation in plain r²SCAN gives 528.68 eV. Part of that difference is the core's own, and alike in all of the element's crystals."]}, "run_times": {"this_property": ["HSE06 single point (10 atoms, 72 k-points): 6 s on 16 vCPUs (AMD EPYC).", "r²SCAN DFPT permittivity and Born charges with their ground state (10 atoms, 100 k-points, 100-point k-mesh for the density and further k-points of its own for the field's response): 8 s on 4 vCPUs (AMD EPYC).", "pydefect, image-charge correction: 2 s on 4 vCPUs (AMD EPYC).", "HSE06 ΔSCF core-level binding energy from a ground state and a spin-polarised core-hole run (80 atoms, 9 k-points): 12 min on 16 vCPUs (AMD EPYC).", "r²SCAN single point (10 atoms, 72 k-points): 5 s on 4 vCPUs (AMD EPYC).", "r²SCAN ΔSCF core-level binding energy from a ground state and a spin-polarised core-hole run (80 atoms, 9 k-points): 51 s on 16 vCPUs (AMD EPYC).", "Together these used 3.4 vCPU-hours."]}}